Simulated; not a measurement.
{"formula": "C15H14BrNO", "space_group": "P-1", "property": "effective masses", "method": {"name": "r²SCAN+rVV10 without spin–orbit coupling or phonons, as the bare bands' conductivity masses, averaged over each edge's carriers at 300 K", "program": "The DFT code and BoltzTraP2 26.3.1"}, "notes": ["A carrier's mass is the harmonic mean over directions.", "The distance to the next band is the least at one k-point, among the states within 0.1 eV of the edge.", "A density-of-states mass gives the effective density of states at 300 K, and can lie under the conductivity mass where a band isn't parabolic.", "Coordinates of k are in the reciprocal axes of the conventional cell.", "The remaining notes are on the crystal's structure and ground state.", "In a crystal of molecules, the gap in r²SCAN+rVV10 was typically 35 to 45% narrower than by G₀W₀ in our tests."], "structure": {"cell": {"a": 6.239, "b": 10.245, "c": 10.631, "alpha": 66.91, "beta": 78.52, "gamma": 86.19}, "sites": [["C", "2i", 0.032, 0.1117, 0.3114], ["C", "2i", 0.0316, -0.0104, 0.1592], ["C", "2i", 0.07, 0.9822, 0.7251], ["C", "2i", 0.2307, 0.1762, 0.2329], ["C", "2i", 0.1974, 0.4588, 0.3533], ["C", "2i", 0.2189, 0.2974, 0.6025], ["C", "2i", 0.2306, 0.0539, 0.0808], ["C", "2i", 0.289, 0.0484, 0.6413], ["C", "2i", 0.3311, 0.1474, 0.1174], ["C", "2i", 0.2964, 0.5261, 0.2146], ["C", "2i", 0.319, 0.3719, 0.4507], ["C", "2i", 0.363, 0.5837, 0.7348], ["C", "2i", 0.4342, 0.7947, 0.3588], ["C", "2i", 0.4592, 0.6496, 0.5945], ["C", "2i", 0.4838, 0.4941, 0.8304], ["H", "2i", 0.0446, 0.0849, 0.868], ["H", "2i", 0.024, 0.4701, 0.387], ["H", "2i", 0.0458, 0.865, 0.599], ["H", "2i", 0.0482, 0.2686, 0.6149], ["H", "2i", 0.2209, 0.3671, 0.6584], ["H", "2i", 0.1928, 0.6037, 0.7684], ["H", "2i", 0.3088, 0.2482, 0.2625], ["H", "2i", 0.3079, 0.03, -0.0085], ["H", "2i", 0.2912, 0.0747, 0.53], ["H", "2i", 0.3381, 0.8877, 0.3136], ["H", "2i", 0.4064, 0.4424, 0.9386], ["H", "2i", 0.4173, 0.9699, 0.6703], ["H", "2i", 0.4133, 0.7134, 0.3193], ["H", "2i", 0.4882, 0.1955, 0.0582], ["O", "2i", 0.332, 0.737, 0.5075], ["N", "2i", 0.3416, 0.1705, 0.6682], ["Br", "2i", 0.1263, 0.6447, 0.0831]], "relaxed_in": "r²SCAN+rVV10", "starting_structure": "a measured one from the Crystallography Open Database"}, "values": {"electron_mass_mₑ": 4.9, "electron_masses_by_direction_mₑ": {"at 16° from the normal to the bc plane": 2.3, "at 8° from c": 9.0, "at 16° from the normal to the ac plane": 14}, "electron_density_of_states_mass_mₑ": 5.8, "effective_density_of_conduction_states_at_300_K_per_cm3": 3.5e+20, "conduction_bottom_at": "zone-boundary point k = (0.5, 0.5, 0.5)", "distance_to_the_next_conduction_band_eV": 0.11, "hole_mass_mₑ": 6.1, "hole_masses_by_direction_mₑ": {"at 2° from [101]": 3.0, "at 13° from [11−1]": 9.8, "at 6° from [1−10]": 18}, "hole_density_of_states_mass_mₑ": 5.1, "effective_density_of_valence_states_at_300_K_per_cm3": 2.9e+20, "valence_top_at": "zone-boundary point k = (0, 0, 0.5)", "distance_to_the_next_valence_band_eV": 0.02}, "ground_state": {"method": "r²SCAN+rVV10", "program": "dft", "energy_above_hull_meV_per_atom": 234, "magnetic_order": "none"}, "notes_on_the_results": {"notes": ["The remaining notes are on the crystal's structure and ground state.", "Its volume ends 8% smaller than in the measured structure from which it began. The calculation leaves out thermal and zero-point expansion."], "on_the_method": {"known_error": "We have no test on crystals of molecules or on bands as narrow as its electrons' and holes', whose masses depend strongly on the functional, and whose real carriers often hop as small polarons."}}, "run_times": {"this_property": ["r²SCAN+rVV10 single point with band energies, 6 runs (64 atoms, 16 k-points): from 9 s (bands at 50 k-points) to 72 s (bands at 320 k-points) on 16 vCPUs, summing to 2.7 min.", "BoltzTraP2, band interpolation and Boltzmann transport (64 atoms, 7 bands, 322 irreducible k-points): 6 s on 4 vCPUs (AMD EPYC).", "Together these used 44 vCPU-minutes."]}}